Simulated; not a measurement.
{"material": "amorphous Ni₈₀B₁₈Si₂", "nominal_atomic_percent": {"B": 18.0, "Ni": 80.0, "Si": 2.0}, "how_its_cells_were_made": "The learned potential PET-MAD-S 1.6 cooled 6 melts of about 100 atoms (starting temperature 2300 to 2500 K) at 63 to 69 K/ps, with its pressure corrected to DFT's, to 45% of their starting temperature, and then to 300 K in a few ps. VASP, in r²SCAN at one k-point, with collinear spin from a ferromagnetic start, then relaxed each glass's atoms and volume at 0 K. So fast a quench leaves more disorder than a real glass has, and the composition may really crystallise or unmix.", "cell": "Number 1 of 6. One cell's values scatter about the glass's.", "atoms_in_the_cell": {"B": 18, "Ni": 80, "Si": 2}, "structure": {"method": "A learned potential's quench, relaxed in r²SCAN by VASP.", "cubic_cell_side_angstrom": 9.925, "positions_angstrom": {"B": [[7.36, 3.77, 0.47], [9.04, 2.35, 7.01], [4.04, 9.87, 9.42], [2.8, 5.78, 6.32], [2.53, 2.08, 5.65], [0.9, 7.25, 9.66], [1.94, 4.34, 0.93], [0.31, 1.13, 0.95], [9.14, 9.41, 7.41], [4.7, 5.8, 9.87], [4.29, 4.25, 4.12], [4.24, 9.15, 5.33], [8.01, 8.74, 1.1], [5.65, 4.67, 6.99], [5.95, 1.27, 2.03], [6.39, 8.22, 8.34], [6.38, 1.77, 5.81], [0.52, 0.09, 4.17]], "Ni": [[5.62, 0.12, 8.09], [0.45, 5.27, 9.75], [3.88, 3.61, 7.19], [2.62, 5.95, 9.68], [7.79, 2.48, 8.92], [5.81, 3.61, 5.24], [7.39, 6.99, 2.53], [1.18, 8.01, 3.98], [1.1, 9.25, 7.8], [9.85, 3.79, 3.34], [1.53, 6.92, 7.68], [7.82, 9.46, 8.97], [9.33, 6.36, 3.68], [5.56, 7.77, 4.37], [7.78, 0.93, 6.98], [1.78, 4.62, 7.53], [5.86, 9.76, 0.58], [3.81, 2.22, 4.05], [2.94, 4.05, 2.69], [9.2, 7.59, 8.54], [8.61, 4.97, 1.67], [7.61, 2.76, 2.15], [1.9, 3.14, 9.34], [5.1, 7.93, 6.76], [0.14, 9.19, 0.3], [3.93, 1.58, 1.5], [7.07, 6.11, 5.47], [2.08, 0.74, 9.83], [5.92, 2.32, 0.35], [5.33, 3.38, 2.58], [9.84, 8.14, 5.93], [1.4, 2.05, 4.07], [7.03, 7.33, 0.11], [8.47, 0.15, 4.68], [0.55, 3.27, 5.97], [4.33, 1.29, 6.18], [6.65, 6.32, 7.79], [6.97, 9.48, 2.77], [9.29, 7.06, 1.03], [8.18, 0.83, 0.93], [4.12, 5.93, 7.9], [9.31, 8.86, 2.7], [3.38, 9.51, 7.47], [5.34, 7.8, 1.92], [2.5, 8.35, 9.37], [3.39, 8.18, 3.44], [1.68, 7.76, 1.62], [9.73, 3.65, 8.22], [8.09, 5.21, 9.28], [3.7, 6.23, 1.72], [6.14, 9.78, 5.45], [2.65, 4.03, 5.21], [7.57, 8.34, 6.73], [5.34, 5.71, 3.35], [9.51, 3.01, 0.63], [1.15, 5.59, 2.2], [9.46, 1.42, 2.86], [5.82, 4.35, 8.94], [3.94, 3.96, 0.5], [1.63, 2.43, 1.72], [7.38, 4.55, 3.6], [1.01, 5.92, 5.44], [4.63, 5.72, 5.6], [6.5, 1.66, 3.88], [3.58, 9.18, 1.32], [6.18, 5.28, 1.19], [9.29, 5.77, 7.16], [4.01, 1.88, 8.92], [9.79, 1.21, 8.67], [1.64, 0.11, 2.46], [2.07, 1.69, 7.47], [4.69, 0.12, 3.37], [2.85, 6.04, 3.98], [2.45, 0.1, 5.01], [5.9, 2.45, 7.53], [0.27, 0.84, 6.1], [4.75, 7.79, 9.35], [8.31, 2.56, 5.09], [7.6, 4.07, 7.0], [2.82, 7.72, 5.81]], "Si": [[8.93, 4.76, 5.2], [7.89, 7.98, 4.48]]}}, "density": {"method": "The volume that VASP's r²SCAN gave after the learned potential's quench.", "known_error": "Against 31 measured amorphous metals it was 3% high on average, and its root-mean-square error in a change was 9%.", "g_per_cm3": 8.4}}